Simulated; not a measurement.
{"material": "amorphous SiO₂/largely crystalline HfO₂ with an oxide layer of Bi", "family": "dipole layers between amorphous silica and largely crystalline hafnia", "design": {"dopant": "Bi", "codopant": null, "share": 50}, "added_cations_1e14_per_cm2": {"Bi": 7.26}, "method": "Learned potentials made this structure. NEP89 quenched the two films, and PET-MAD relaxed them, and then, with every mass set to 25 u, melted the middle of the stack at 5000 K, held it at 3200 K for 4.5 ps, cooled it to 1400 K in 9 ps and then to 100 K, and relaxed it. r²SCAN at 500 eV (PAW, Γ point, dipole correction) then relaxed it for up to 12 steps, towards 0.12 eV/Å. Atoms tagged 0 stayed where the potentials put them, and those tagged 2 moved as one body. The undoped stacks' and crystalline oxides' values were calculated beforehand in the DFT code, with the same PAW files. A threshold shift is the vacuum step of a blank, which is the same stack with a layer of HfO₂, less this stack's.", "check_against_measurements": "This method missed its check: for six elements, differences between mean shifts were 0.32 V off, where 0.25 was allowed and predicting no change gives 0.44. That supports a large change's direction, and not its size. The other quantities are unchecked. No measured shift was compared for Bi.", "limits": "There is no silicon channel, gate metal or fixed charge, and the layer was put at the interface by hand. The potentials have no explicit long-range electrostatics. PET-MAD's energies favour large dipoles more than r²SCAN's do, so it probably exaggerates differences between layers. The slab's free faces can set its gap. The melt's height is fixed by an assumed volume for each oxide, which the added thickness mostly repeats.", "note": "This is one small glass. Its step scatters from glass to glass by 0.6 to 1.2 V, depending on the layer, so only the mean of many is a prediction. A state's shares are as the DFT code divides it among the atoms, and another division would give other shares.", "zero_of_the_shifts": "The blank only adds HfO₂ to HfO₂, which should shift nothing, yet its vacuum step lies 0.26 ± 0.05 V from that of the stack with no layer, for an unknown cause. So the zero of these shifts is unsure by about that much, and those from the blank were mostly more negative than the measured ones.", "threshold_shift_of_all_cells_V": {"mean": -0.673, "standard_error": 0.064, "cells": 128, "mean_from_the_stack_with_no_layer": -0.408}, "r2SCAN": {"vacuum_step_hafnia_less_silica_eV": -0.897, "slab_gap_eV": 3.194, "highest_filled_state_shares": {"O": 0.8, "Si": 0.02, "Hf": 0.02, "Bi": 0.16}, "lowest_empty_state_shares": {"O": 0.45, "Si": 0.01, "Hf": 0.09, "Bi": 0.46}, "threshold_shift_V": -0.52, "largest_force_left_eV_per_angstrom": 0.104, "dopants": {"Bi": {"effective_coordination_number": 3.8, "oxygen_bond_angstrom": 2.201, "share_of_its_oxygens_on_Si": 0.47, "share_of_its_oxygens_on_Hf": 0.67}}, "Si_O_Si_bridges": 41, "oxygens_on_one_Si": 14, "O_O_bonds": 0}, "structure_from_the_learned_potentials": {"cell_angstrom": [10.5, 10.5, 30.0], "elements": "O O O O O O Si O O O O O Si Si O O Si O O Si O O Si Si O O O Si O Si Si O O O O O Si O O O Si O O Si Si Si O Si Si Si Si Si O O Si Si O O O O O Si O O Si O O O O O O O Hf O Hf Hf O Hf Hf Hf O Hf O O O O O O O Hf Hf O Hf Hf O O O O Hf O O O Hf O O O O Hf O O O O O Hf O O O Hf Hf Hf O Hf O O O Hf Hf O O O O O O O O O O Hf Hf O O O Hf O O O O O O Bi O O Bi O O Bi Bi O O Bi Bi Bi Bi O", "tags": "11011101000011110100001111110101011001101010001011111001111110011000000121112121222212212121211121221121211211122111211112222122112212222121112211111111111111111111", "positions_angstrom": [[9.804, 3.902, 11.041], [0.719, 7.396, 14.817], [5.738, 10.232, 6.473], [7.105, 6.156, 13.441], [3.035, 4.299, 18.699], [4.046, 0.246, 10.95], [6.43, 6.566, 7.701], [0.559, 4.434, 13.461], [1.25, 0.537, 7.586], [0.655, 1.933, 5.465], [3.642, 8.702, 6.911], [6.142, 5.999, 9.223], [7.114, 6.118, 11.812], [4.853, 6.358, 10.118], [10.068, 1.276, 9.227], [5.606, 6.803, 11.5], [0.728, 7.141, 8.102], [2.232, 1.718, 9.644], [9.621, 7.134, 5.555], [8.644, 1.46, 8.44], [10.139, 5.967, 7.859], [3.02, 0.403, 5.793], [3.424, 4.155, 11.651], [8.259, 2.15, 14.124], [7.592, 9.631, 11.873], [8.196, 2.54, 12.523], [9.967, 9.118, 10.74], [0.543, 3.584, 12.05], [0.461, 9.756, 5.36], [6.85, 10.263, 13.17], [0.999, 1.764, 8.622], [3.983, 5.072, 10.449], [2.16, 6.698, 7.45], [0.979, 7.28, 9.691], [7.292, 4.608, 11.24], [4.944, 6.432, 6.986], [1.363, 0.512, 5.969], [7.939, 2.459, 9.663], [9.644, 2.282, 14.988], [7.773, 0.113, 8.214], [3.084, 0.318, 9.669], [8.379, 9.39, 6.043], [7.225, 3.027, 15.02], [7.14, 9.61, 7.1], [4.124, 10.233, 6.85], [3.674, 7.267, 7.622], [4.282, 2.768, 11.626], [10.28, 2.947, 6.45], [1.006, 8.571, 10.658], [8.797, 8.566, 11.718], [0.521, 8.457, 13.585], [8.288, 3.305, 11.06], [0.574, 1.99, 12.338], [0.056, 8.493, 7.506], [9.87, 8.713, 6.054], [4.322, 1.239, 12.178], [0.93, 9.891, 14.139], [1.389, 8.13, 12.201], [8.228, 7.133, 11.204], [9.448, 8.362, 13.19], [4.168, 4.192, 16.018], [9.252, 5.818, 6.503], [8.962, 2.128, 6.988], [7.88, 0.549, 14.153], [6.929, 8.367, 17.235], [9.746, 4.379, 5.859], [3.961, 7.389, 9.217], [6.796, 8.162, 7.764], [7.65, 5.815, 6.908], [4.055, 0.388, 8.344], [0.745, 3.134, 7.766], [2.021, 9.615, 9.946], [5.143, 6.683, 23.11], [3.272, 6.983, 19.059], [7.029, 8.554, 20.635], [1.579, 5.804, 19.288], [5.143, 2.799, 24.583], [8.687, 6.047, 19.045], [3.393, 4.095, 24.213], [1.541, 0.222, 18.587], [1.643, 2.8, 24.585], [6.894, 9.346, 24.211], [10.393, 0.316, 22.825], [6.893, 2.845, 22.629], [5.901, 9.655, 17.283], [5.146, 8.051, 24.581], [5.143, 10.491, 24.635], [1.648, 4.276, 20.76], [3.391, 2.844, 22.628], [3.136, 2.889, 17.187], [3.393, 9.346, 24.211], [8.676, 9.464, 21.223], [6.891, 4.095, 24.213], [0.067, 2.932, 20.44], [4.989, 4.175, 20.577], [1.612, 7.022, 21.001], [3.393, 0.317, 22.821], [7.317, 4.682, 19.472], [8.641, 6.681, 23.111], [10.397, 8.096, 22.624], [6.382, 7.254, 16.211], [10.412, 7.36, 19.025], [10.394, 9.343, 24.212], [2.21, 1.044, 16.758], [3.394, 5.568, 22.824], [1.31, 6.096, 17.227], [5.091, 9.48, 20.595], [1.643, 6.681, 23.109], [8.672, 2.24, 20.794], [4.655, 1.592, 16.31], [8.483, 8.924, 17.051], [8.644, 8.05, 24.582], [8.643, 10.492, 24.64], [6.771, 2.989, 20.433], [3.46, 1.783, 18.941], [1.491, 3.609, 16.102], [10.394, 2.843, 22.631], [0.069, 7.574, 16.852], [10.365, 8.655, 20.617], [5.214, 0.469, 19.194], [1.757, 9.533, 20.347], [5.144, 1.432, 23.11], [3.394, 8.094, 22.626], [1.643, 5.241, 24.636], [5.143, 5.241, 24.638], [3.289, 3.059, 20.52], [1.643, 1.431, 23.112], [8.644, 2.801, 24.586], [5.242, 6.965, 20.905], [0.402, 2.182, 18.468], [8.64, 5.241, 24.639], [6.892, 5.567, 22.823], [3.553, 9.835, 18.439], [6.897, 8.096, 22.625], [1.643, 8.05, 24.58], [6.896, 0.319, 22.823], [1.644, 10.491, 24.638], [3.385, 8.341, 20.5], [10.392, 4.095, 24.215], [6.451, 2.046, 18.738], [5.13, 1.644, 20.968], [8.58, 6.953, 20.908], [8.645, 1.433, 23.114], [10.391, 5.568, 22.825], [10.163, 4.642, 19.258], [3.421, 1.106, 13.502], [7.155, 10.2, 19.401], [7.031, 7.552, 18.721], [9.061, 6.13, 17.089], [5.15, 5.724, 19.109], [10.115, 10.255, 19.23], [1.616, 1.696, 20.928], [3.817, 10.08, 16.289], [1.082, 9.236, 17.31], [1.881, 4.004, 11.248], [1.263, 1.432, 14.238], [5.153, 2.939, 14.616], [6.03, 9.15, 14.0], [5.846, 0.933, 12.655], [5.52, 7.15, 14.316], [8.523, 0.429, 18.045], [2.044, 5.323, 14.703], [10.021, 3.594, 16.864], [3.601, 4.776, 13.146]]}, "structure_after_r2SCAN": {"cell_angstrom": [10.5, 10.5, 30.0], "elements": "O O O O O O Si O O O O O Si Si O O Si O O Si O O Si Si O O O Si O Si Si O O O O O Si O O O Si O O Si Si Si O Si Si Si Si Si O O Si Si O O O O O Si O O Si O O O O O O O Hf O Hf Hf O Hf Hf Hf O Hf O O O O O O O Hf Hf O Hf Hf O O O O Hf O O O Hf O O O O Hf O O O O O Hf O O O Hf Hf Hf O Hf O O O Hf Hf O O O O O O O O O O Hf Hf O O O Hf O O O O O O Bi O O Bi O O Bi Bi O O Bi Bi Bi Bi O", "tags": "11011101000011110100001111110101011001101010001011111001111110011000000121112121222212212121211121221121211211122111211112222122112212222121112211111111111111111111", "positions_angstrom": [[9.704, 4.058, 10.858], [0.648, 7.652, 14.648], [5.738, 10.232, 6.473], [7.101, 6.202, 13.362], [3.06, 4.584, 18.338], [3.97, 0.143, 10.951], [6.43, 6.566, 7.701], [0.481, 4.715, 13.196], [1.25, 0.537, 7.586], [0.655, 1.933, 5.465], [3.642, 8.702, 6.911], [6.142, 5.999, 9.223], [7.058, 6.119, 11.738], [4.826, 6.311, 10.077], [10.065, 1.29, 9.228], [5.516, 6.763, 11.48], [0.728, 7.141, 8.102], [2.242, 1.727, 9.626], [9.621, 7.134, 5.555], [8.644, 1.46, 8.44], [10.139, 5.967, 7.859], [3.02, 0.403, 5.793], [3.329, 4.126, 11.46], [8.336, 2.139, 13.962], [7.524, 9.686, 11.644], [8.243, 2.535, 12.368], [9.881, 9.116, 10.546], [0.482, 3.793, 11.825], [0.461, 9.756, 5.36], [6.825, 10.342, 12.955], [0.999, 1.764, 8.622], [4.071, 4.93, 10.281], [2.16, 6.698, 7.45], [0.978, 7.269, 9.688], [7.19, 4.591, 11.212], [4.944, 6.432, 6.986], [1.363, 0.512, 5.969], [7.904, 2.485, 9.579], [9.723, 2.277, 14.772], [7.773, 0.113, 8.214], [3.063, 0.31, 9.644], [8.379, 9.39, 6.043], [7.35, 3.053, 14.882], [7.14, 9.61, 7.1], [4.124, 10.233, 6.85], [3.674, 7.267, 7.622], [3.99, 2.658, 11.603], [10.28, 2.947, 6.45], [0.941, 8.628, 10.552], [8.695, 8.583, 11.516], [0.367, 8.674, 13.416], [8.244, 3.351, 10.952], [0.592, 2.219, 12.128], [0.056, 8.493, 7.506], [9.87, 8.713, 6.054], [4.265, 1.158, 12.162], [0.56, 10.16, 13.906], [1.328, 8.319, 12.112], [8.11, 7.143, 11.041], [9.33, 8.382, 12.988], [4.48, 4.441, 15.842], [9.252, 5.818, 6.503], [8.962, 2.128, 6.988], [7.865, 0.56, 13.973], [7.008, 8.68, 16.935], [9.746, 4.379, 5.859], [3.961, 7.389, 9.217], [6.796, 8.162, 7.764], [7.65, 5.815, 6.908], [4.055, 0.388, 8.344], [0.745, 3.134, 7.766], [1.956, 9.632, 9.801], [5.177, 6.985, 22.74], [3.252, 7.26, 18.637], [7.079, 8.917, 20.3], [1.604, 6.083, 18.981], [5.176, 3.101, 24.213], [8.665, 6.359, 18.77], [3.426, 4.397, 23.843], [1.635, 0.526, 18.251], [1.677, 3.101, 24.215], [6.928, 9.648, 23.841], [10.427, 0.618, 22.455], [6.926, 3.147, 22.259], [5.987, 9.961, 16.947], [5.179, 8.353, 24.211], [5.176, 10.793, 24.265], [1.67, 4.573, 20.41], [3.425, 3.146, 22.258], [3.249, 3.174, 16.833], [3.427, 9.647, 23.841], [8.738, 9.802, 20.873], [6.924, 4.397, 23.843], [0.11, 3.2, 20.079], [5.01, 4.48, 20.2], [1.664, 7.325, 20.639], [3.427, 0.619, 22.451], [7.317, 4.986, 19.136], [8.675, 6.983, 22.741], [10.43, 8.398, 22.254], [6.438, 7.513, 15.987], [10.445, 7.641, 18.708], [10.427, 9.645, 23.842], [2.304, 1.293, 16.406], [3.428, 5.87, 22.454], [1.088, 6.13, 16.898], [5.139, 9.795, 20.245], [1.676, 6.983, 22.739], [8.704, 2.537, 20.382], [4.752, 1.818, 16.005], [8.574, 9.211, 16.723], [8.677, 8.352, 24.212], [8.676, 10.794, 24.27], [6.788, 3.271, 20.064], [3.513, 2.058, 18.585], [1.714, 3.86, 15.635], [10.428, 3.145, 22.261], [-0.033, 7.934, 16.587], [10.422, 8.995, 20.268], [5.254, 0.737, 18.798], [1.81, 9.839, 20.014], [5.178, 1.734, 22.74], [3.428, 8.396, 22.256], [1.676, 5.543, 24.266], [5.176, 5.543, 24.268], [3.329, 3.34, 20.16], [1.677, 1.733, 22.742], [8.678, 3.102, 24.216], [5.22, 7.266, 20.511], [0.565, 2.586, 18.107], [8.673, 5.543, 24.269], [6.925, 5.869, 22.453], [3.606, 10.086, 18.119], [6.93, 8.398, 22.255], [1.676, 8.352, 24.21], [6.929, 0.621, 22.453], [1.678, 10.792, 24.268], [3.44, 8.639, 20.09], [10.426, 4.397, 23.845], [6.479, 2.353, 18.36], [5.163, 1.951, 20.594], [8.61, 7.286, 20.584], [8.679, 1.734, 22.744], [10.424, 5.869, 22.455], [10.144, 4.922, 18.927], [3.505, 0.874, 13.539], [7.214, 10.544, 19.058], [7.1, 7.898, 18.426], [8.986, 6.463, 16.82], [5.166, 6.007, 18.717], [10.185, 10.636, 18.886], [1.663, 1.986, 20.566], [3.885, 10.352, 15.842], [1.126, 9.478, 17.02], [1.799, 4.212, 10.982], [1.2, 1.629, 14.063], [5.345, 3.178, 14.387], [5.929, 9.248, 13.735], [5.863, 1.056, 12.45], [5.499, 7.248, 14.176], [8.573, 0.821, 17.712], [2.034, 5.588, 14.314], [10.267, 4.235, 16.647], [3.529, 4.818, 12.919]]}, "run_times": ["melt and quench of 2 cells with the learned potential PET-MAD, 64 runs (164 atoms): 2,056 to 6,137 s each on 4 vCPUs (AMD EPYC, Intel Xeon).", "r²SCAN relaxation, 128 runs (164 atoms): 102 to 1,683 s each on 16 vCPUs (AMD EPYC, Intel Xeon).", "HSE06 single point, 4 runs (164 atoms): 392 to 1,036 s each on 16 vCPUs (AMD EPYC, Intel Xeon)."]}